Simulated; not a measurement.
{"formula": "MnTe2", "space_group": "Pa-3", "property": "a calculation that gave no result", "of": {"calculation": "a metal's optical spectrum", "settings": {"wavelength": 633, "thickness": 10, "windows": true}}, "method": {"name": "a metal's optical spectrum, for the crystal as relaxed in r²SCAN+rVV10", "program": "dft"}, "notes": ["The remaining notes are on the crystal's structure and ground state.", "r²SCAN+rVV10 can give a metal moments that are too large, or that the real one lacks, and can choose the wrong order.", "r²SCAN's large moments on Mn made several metals' volumes over 5% too large in our tests."], "caution": "The crystal's structure or ground state is in some doubt; see the notes after the results.", "structure": {"cell": {"a": 6.898}, "sites": [["Mn", "4a", 0, 0, 0], ["Te", "8c", 0.3837, 0.3837, 0.3837]], "relaxed_in": "r²SCAN+rVV10", "starting_structure": "a measured one from the Crystallography Open Database"}, "ground_state": {"method": "r²SCAN+rVV10", "program": "dft", "energy_above_hull_meV_per_atom": 0, "magnetic_order": "antiferromagnetic"}, "notes_on_the_results": {"notes": ["It was stopped before it finished.", "The remaining notes are on the crystal's structure and ground state.", "In its magnetic order, a distortion strains the crystal by up to 0.3%, which is averaged out in the structure that is given.", "The ground state's bands, in r²SCAN+rVV10, touch or overlap only slightly, and that functional can close a real gap."]}, "run_times": {"this_calculation": ["r²SCAN+rVV10 single point with independent-particle optics, unfinished (12 atoms, 250 k-points, 110 empty bands, spin-polarised): 5.0 h on 16 vCPUs (AMD EPYC)."]}}